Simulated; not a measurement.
{"formula": "SiS2", "space_group": "Ibam", "property": "quasiparticle band gap", "method": {"name": "G₀W₀ from r²SCAN, without phonons or spin–orbit coupling", "program": "dft", "known_error": "In our tests on 44 semiconductors without heavy atoms, none an oxide, G₀W₀ from r²SCAN missed the measured band gap by 0.15 eV on average, and was more often too wide."}, "notes": ["Excitons absorb light below this gap: by some tens of meV in a covalent semiconductor, by up to several tenths of an eV in an oxide, and by 1 to 4 eV where molecular ions or separate groups, such as NO₂⁻ or VO₄³⁻, hold them.", "The DFT code gives the quasiparticle levels, and our own scripts extrapolate them in plane waves and k-points and interpolate them onto a denser mesh of k-points.", "Coordinates of k are in the reciprocal axes of the conventional cell.", "The remaining notes are on the crystal's structure and ground state.", "The crystal lies 7 meV per atom above another structure of this formula, one from the Materials Project in space group P2_1/c, whose strongest bonds, judged by their lengths, form layers.", "A real form can lie above another if it is made at high pressure or temperature. DFT can also misrank two forms, as r²SCAN puts rutile above anatase, and hcp Co above bcc."], "values": {"band_gap_eV": 4.92, "gap_type": "indirect", "valence_top_at": "near k = (0.55, 0, 0)", "conduction_bottom_at": "near k = (0, 1, 0.17)", "least_direct_gap_eV": 5.31, "least_direct_gap_at": "zone-boundary point k = (0, 1, 0)", "numerical_error_eV": 0.07, "quasiparticle_weight_at_valence_top": 0.78, "quasiparticle_weight_at_conduction_bottom": 0.81, "gap_between_the_same_states_in_r²SCAN_eV": 3.13, "gap_between_the_same_states_with_bare_exchange_eV": 10.3}, "structure": {"cell": {"a": 5.538, "b": 9.543, "c": 5.524}, "sites": [["Si", "4a", 0, 0, 0.25], ["S", "8j", 0.2109, 0.1184, 0]], "relaxed_in": "r²SCAN+rVV10", "starting_structure": "a measured one from the Crystallography Open Database"}, "ground_state": {"method": "r²SCAN+rVV10", "program": "dft", "energy_above_hull_meV_per_atom": 7, "band_gap_eV": 3.09, "magnetic_order": "none"}, "notes_on_the_results": {"notes": ["G₀W₀ starts from r²SCAN without rVV10, whose gap on this structure is 3.13 eV.", "On 32 k-points, with the screening and the empty bands cut off at 100 eV, G₀W₀'s gap is an unconverged 4.75 eV. Extrapolating the mesh, from 16 and 32 points, changes that by +0.02 eV. Extrapolating the basis, by runs with harder PAW files and cutoffs of up to 260 eV on a coarser mesh, and by a remainder that is fitted to higher cutoffs in small cells, changes it by +0.15 eV. An edge lies between the mesh's points, where the correction is interpolated. The numerical error is about ±0.07 eV, mostly from the basis."]}, "run_times": {"this_property": ["G₀W₀@r²SCAN quasiparticle energies with their ground state, 6 runs (6 atoms): from 12 s (4 k-points, 347 bands, 100 eV screening cutoff) to 4.0 min (4 k-points, 1,406 bands, 260 eV screening cutoff) on 4 vCPUs (Intel Xeon), summing to 7.4 min.", "r²SCAN+rVV10 single point with band energies (6 atoms, 72 k-points, bands at 6 k-points): 5 s on 4 vCPUs (Intel Xeon).", "Together these used 30 vCPU-minutes."]}}